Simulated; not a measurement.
{"formula": "Rb2BiUTe4", "space_group": "P2/m", "property": "band gap", "method": {"name": "HSE06, without phonons or spin–orbit coupling", "program": "dft", "known_error": "We have no test on such magnets, and in our tests on four magnetic dioxides of actinides HSE06 missed the measured gap by 0.3 eV on average."}, "notes": ["Whether the gap is direct is judged in the zone of the magnetic cell, which is twice as large as the crystal's primitive cell and folds its bands.", "Spin–orbit coupling, which is left out, may narrow or close this gap.", "In our tests on 266 insulators with bismuth, it took 0.45 eV off the gap in the median, and up to 1.7.", "HSE06 with spin–orbit coupling isn't set up here for magnets.", "The remaining notes are on the crystal's structure and ground state.", "A partly filled 5f shell has several states in r²SCAN, and a calculation can end in one that is up to 0.1 eV per atom above the lowest, with another gap and another ranking of the magnetic orders.", "The ground state's moments on uranium are the spins alone, without the orbital moments that spin–orbit coupling brings. The real moments on uranium, and their order, may be quite different, or they may vanish.", "r²SCAN+rVV10 can choose the wrong magnetic order, or give one to a crystal that really has none."], "values": {"band_gap_eV": 1.2, "gap_type": "direct", "least_direct_gap_eV": 1.2, "band_gap_with_spin_orbit_eV": null}, "structure": {"cell": {"a": 8.014, "b": 4.6, "c": 8.827, "beta": 107.42}, "sites": [["Rb", "1a", 0, 0, 0], ["Rb", "1e", 0.5, 0.5, 0], ["Bi", "1f", 0, 0.5, 0.5], ["U", "1g", 0.5, 0, 0.5], ["Te", "2m", 0.2338, 0, 0.7054], ["Te", "2n", 0.2632, 0.5, 0.2932]], "relaxed_in": "r²SCAN+rVV10", "starting_structure": "a calculated one from the Alexandria database"}, "ground_state": {"method": "r²SCAN+rVV10", "program": "dft", "energy_above_hull_meV_per_atom": 3, "band_gap_eV": 0.33, "band_gap_with_spin_orbit_eV": 0.0, "magnetic_order": "antiferromagnetic"}, "run_times": {"this_property": ["HSE06 single point with band energies, 2 runs (16 atoms, 18 k-points, bands at 7 k-points, spin-polarised): 9.2 to 17 min each on 32 vCPUs.", "PBEsol+U single point, 2 runs (16 atoms, 6 k-points, spin-polarised): 36 s to 6.4 min each on 4 vCPUs (Intel Xeon).", "PBEsol+U search for the lowest filling of the orbitals (16 atoms, 6 k-points, spin-polarised, light settings): 4.0 min on 4 vCPUs (Intel Xeon).", "Together these used 15 vCPU-hours."]}}